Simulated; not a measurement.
{"formula": "AgSnSe2", "space_group": "P4/mmm", "property": "Mössbauer parameters", "of": {"nucleus": "119Sn"}, "method": {"name": "r²SCAN", "program": "dft", "known_error": "In our tests its isomer shifts missed 27 measured ones by 0.12 mm/s on average, and its splittings were typically a quarter off, and too large for tin(II)."}, "notes": ["The parameters are for atoms at rest. Velocities are for the γ ray of 23.87 keV. The splitting has the sign of eQVzz, for the excited level's tabulated quadrupole moment Q of −132 mb (Stone, IAEA, INDC(NDS)-0833, 2021).", "The isomer shift is against CaSnO₃ or SnO₂, from the density at the nucleus by a straight line that is fitted to the measured shifts of 27 sites. How well it ranks similar crystals hasn't been tested.", "Spin–orbit coupling is left out, which can move the gradients at and beside Sn. In our tests it moved some heavy elements' by next to nothing, and Bi's in Bi₂Se₃ by over half."], "structure": {"cell": {"a": 4.071, "c": 5.632}, "sites": [["Ag", "1a", 0, 0, 0], ["Sn", "1d", 0.5, 0.5, 0.5], ["Se", "1b", 0, 0, 0.5], ["Se", "1c", 0.5, 0.5, 0]], "relaxed_in": "r²SCAN", "starting_structure": "a calculated one from the Open Quantum Materials Database"}, "values": {"sites": {"Sn": {"isomer_shift_mm_per_s": 3.04, "quadrupole_splitting_mm_per_s": 0.45, "Vzz_1e21_V_per_m2": -5.43, "asymmetry": 0, "Vzz_axis": "along c (towards a neighbouring Se)"}}}, "ground_state": {"method": "r²SCAN", "program": "dft", "energy_above_hull_meV_per_atom": 68, "magnetic_order": "none"}, "notes_on_the_results": {"notes": ["By Löwdin's projections, Sn's valence shell holds 1.69 s and 1.86 p electrons, of which the p orbital along the axis of Vzz holds 0.65 electrons, and the two across it 0.61 each on average. These counts move charge from anions to cations, so they compare only between sites with like neighbours, and to about 0.03 electron. In our tests an imbalance of under 0.2 electron followed the gradient poorly. In a few test crystals an s electron was worth about +3.6 mm/s of shift, and a p electron −0.4.", "The remaining notes are on the crystal's structure and ground state.", "The crystal lies 68 meV per atom above another structure of this formula, one from the Materials Project in space group R-3m."]}, "run_times": {"this_property": ["r²SCAN single point with electric field gradients (4 atoms, 10,976 k-points): 18 s on 16 vCPUs (Intel Xeon).", "r²SCAN single point with electric field gradients (4 atoms, 3,920 k-points): 49 s on 4 vCPUs (Intel Xeon).", "r²SCAN single point (4 atoms, 2,268 k-points): 31 s on 4 vCPUs (Intel Xeon).", "Together these used 10 vCPU-minutes."]}}